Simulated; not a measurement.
{"molecule": "ZrCl3(SMe)", "what": "The cross section and rate for the ionisation of trichloro(methanethiolato)zirconium by electrons, with its polarisability, in the gas", "formula": "CH3Cl3SZr", "ligands": {"SMe": "methanethiolato"}, "about": "Each species is calculated as one molecule in vacuum, in its lowest form found. Molecules are chosen to fill series, and some have never been made.", "series": ["The ions of MCl3(SMe), in the gas", "The ions of Zr(SMe)X3, in the gas", "The ions of ZrCl3X, in the gas", "The ions of ZrCl₄₋ₙ(SMe)ₙ, in the gas"], "method": {"structure": "The lowest form found of the neutral, a singlet, from starts that the learned potential OrbMol-v2 proposed. It was relaxed in ωB97X-D3(BJ), in PySCF.", "cross_section": "The binary-encounter-Bethe (BEB) model of Kim and Rudd (Phys. Rev. A 50, 3954), a formula with no fitted constant, on the binding and kinetic energies of Hartree–Fock orbitals from PySCF 2.15.1. Those are in def2-TZVP. The level with the largest share (96%) of the orbital that ωB97X-D3(BJ)'s ion lacks is moved to ωB97M-V's vertical ionisation energy, as is any that lies above that, and the others keep Hartree–Fock's energies, which are often too deep. The rates depend strongly on those levels, so they're rougher than the peak. It's the total over all the ions that a collision gives, but leaves out excitation followed by autoionisation. Orbitals of like energies are listed together. Atoms beyond Ne have that basis uncontracted, and SBKJC core potentials, after Huo and Kim (Chem. Phys. Lett. 319, 576). Ionisation from those cores is left out.", "on_G₀W₀'s_levels": "The same sum, on ωB97X-D3(BJ)'s orbitals in that basis, with their binding energies from PySCF's G₀W₀ (density-fitted, by analytic continuation), and with no level moved. Each estimates a band of the photoelectron spectrum, without spin–orbit coupling, though beyond about 20 eV a real band often breaks up into satellites. Levels that DFT puts deeper than 40 eV only keep DFT's energies, and are marked so. A level's make-up is Löwdin's, in the free atoms' orbitals.", "dipole_and_polarisability": "ωB97M-V without its VV10 term, in PySCF, with all electrons in x2c-TZVPPall and diffuse functions. The polarisability is the electronic part alone, from the dipole in small static fields."}, "checks_against_measurements": ["On 1 measured peak cross section of a transition metal's compound, BEB on Hartree–Fock's levels is off by 0.30 Å² (2.0%), but that is too few to judge. BEB on G₀W₀'s levels is off by 9.7%.", "The rates, and the cross sections away from the peak, aren't checked.", "On 23 measured first photoelectron bands of transition metals' compounds (mostly closed shells), G₀W₀ is off by a mean of 0.25 eV (2.6%) and at most 0.7 eV, which passes the limit of 5% that was set beforehand. Their deeper levels aren't checked.", "On 16 measured polarisabilities (of hydrides, halides, three metallocenes and OsO4), ωB97M-V is off by a mean of 0.31 Å³ (3.6%), which passes the limit of 6% that was set beforehand, as do its trends. It had no case like this one, so this counts as unchecked."], "vertical_ionisation_energy_eV": {"ωB97M-V": 9.81, "PBE0-D3(BJ)": 9.68, "r²SCAN-D4": 9.59, "B2GP-PLYP-D3(BJ)": 9.78, "CCSD(T)": 9.89}, "Hartree–Fock_orbitals_[binding_eV,kinetic_eV,electrons]": [[10.6, 20.4, 2, "moved to the ionisation energy"], [11.7, 24.4, 2], [12.7, 23.5, 2], [13.0, 23.0, 4], [13.6, 22.3, 6], [14.3, 25.6, 6], [14.5, 24.0, 2], [17.2, 25.1, 4], [23.8, 22.4, 2], [28.8, 25.4, 2], [29.4, 16.1, 6], [43.9, 40.3, 6], [71.3, 27.8, 2], [307.4, 436.0, 2]], "BEB_cross_section_Å²": {"10 eV": 0.0326, "12 eV": 0.424, "15 eV": 2.23, "20 eV": 6.87, "30 eV": 12.9, "50 eV": 17.7, "70 eV": 18.6, "100 eV": 17.9, "200 eV": 13.9, "500 eV": 8.04, "1000 eV": 4.84}, "its_peak": {"eV": 71, "Å²": 18.6}, "BEB_rate_coefficient_for_Maxwellian_electrons_m³_per_s": {"kT = 2 eV": {"value": 3.4e-16, "with_the_methods'_highest_and_lowest_ionisation_energies": [3.4e-16, 3.7e-16]}, "kT = 3 eV": {"value": 3.2e-15, "with_the_methods'_highest_and_lowest_ionisation_energies": [3.2e-15, 3.4e-15]}, "kT = 5 eV": {"value": 2.3e-14, "with_the_methods'_highest_and_lowest_ionisation_energies": [2.3e-14, 2.4e-14]}, "kT = 10 eV": {"value": 1.3e-13, "with_the_methods'_highest_and_lowest_ionisation_energies": [1.3e-13, 1.3e-13]}}, "on_G₀W₀'s_levels": {"G₀W₀_levels_[binding_eV,kinetic_eV,electrons,make-up]": [[10.0, 21.2, 2, "76% S 3p"], [10.9, 25.0, 2, "65% S 3p"], [11.8, 23.9, 2, "99% Cl 3p"], [12.1, 23.3, 4, "92% Cl 3p"], [12.6, 22.8, 6, "83% Cl 3p"], [13.2, 26.0, 6, "79% Cl 3p"], [13.6, 24.5, 2, "38% S 3p, 26% C 2p"], [16.0, 25.3, 4, "55% C 2p, 31% H 1s"], [20.7, 23.5, 2, "44% S 3s"], [24.6, 16.3, 6, "86% Cl 3s"], [24.8, 24.9, 2, "33% C 2s, 26% S 3s"], [38.5, 40.2, 6, "97% Zr 4p"], [62.6, 27.9, 2, "97% Zr 4s", "DFT's"], [281.4, 435.6, 2, "99% C 1s", "DFT's"]], "BEB_cross_section_Å²": {"12 eV": 0.486, "15 eV": 3.36, "20 eV": 8.62, "30 eV": 15.4, "50 eV": 20.4, "70 eV": 21.2, "100 eV": 20.2, "200 eV": 15.6, "500 eV": 8.9, "1000 eV": 5.34}, "its_peak": {"eV": 68, "Å²": 21.2}, "BEB_rate_coefficient_for_Maxwellian_electrons_m³_per_s": {"kT = 2 eV": 4.6e-16, "kT = 3 eV": 4.3e-15, "kT = 5 eV": 3e-14, "kT = 10 eV": 1.5e-13}, "agreement": "Its first level, at 10.01 eV, is 2% above ωB97M-V's vertical ionisation energy. Its peak is 14% above that on Hartree–Fock's levels, and its rate at kT = 3 eV is 32% above theirs."}, "in_ωB97M-V": {"dipole_moment_D": 2.19, "mean_polarisability_Å³": 17.3}, "atoms_in_ωB97X-D3(BJ)_Å": "Zr 0.000 0.000 0.000; Cl 2.308 -0.109 0.152; Cl -0.764 2.069 0.761; Cl -0.983 -1.738 1.208; C -2.245 -0.086 -1.770; S -0.502 -0.239 -2.299; H -2.688 0.782 -2.256; H -2.778 -0.997 -2.036; H -2.384 0.056 -0.687", "run_times": ["ωB97X-D3(BJ) relaxations of a neutral species, with its vibrations, and its single points in four functionals and with spin–orbit coupling, and its ions at that structure, its Hartree–Fock orbitals and its dipole in small fields, in PySCF (9 atoms): 508 s on 8 vCPUs (AMD EPYC).", "ωB97X-D3(BJ) single points of a neutral and its cation, with the neutral's Hartree–Fock orbitals and G0W0 levels, in PySCF (9 atoms): 183 s on 8 vCPUs (AMD EPYC)."]}